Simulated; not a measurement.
{"formula": "La2SbS5", "space_group": "Pbam", "property": "orbital make-up of the electronic states", "method": {"name": "r²SCAN, with Löwdin's projections of the states", "program": "our DFT code", "known_error": "In our tests on 61 crystals, our DFT code and VASP agreed within 0.05 eV on a centre and 1 point on a share nine times in ten, but another choice of orbitals often changes a share by 10 to 60% of itself, and typically moves a centre by 0.1 eV, or by 0.3 for an early metal's d and 0.7 for a metal's p."}, "notes": ["Our DFT code projects the states on free atoms' orbitals, made orthogonal by Löwdin's method, and our own script averages over energy, so counts and shares are approximate.", "A shell's centre is the mean energy of the middle 80% of its filled states, over all its element's atoms, and its marks are the means around their 10% and 90% points. Its count includes its share of the bonds, so a formally empty shell has one too.", "Energies are from the Fermi level, and states are counted down to −12 eV, or −17 for La 5d, Sb 5s, Sb 5p and S 3p. A shell may have gaps between its marks, so its centre is a mean and needn't be a level. Weight in a distant band can pull a mark far out, and the centre too.", "Densities of states are of both spins, and are converged to about 5%, except beside narrow peaks and in dips. Those at the Fermi level are averaged over about 0.1 eV, so beside a steep edge they take in its tail.", "The rest of the states lies in shells that aren't named, such as most elements' outer s, or in no orbital, as between the atoms. Most metals' empty p shells aren't projected on, so their neighbours' counts and shares take in part of that weight.", "The d shell of La is wide enough to take in part of the neighbours' states, so its weight in the filled states and at the Fermi level can be too high.", "The f shell of La is empty in the free atom, so its count is mixed in from other states, and its weight in the filled states and at the Fermi level depends much on the projection.", "These states are calculated without spin–orbit coupling, which would split Sb 5p."], "structure": {"cell": {"a": 7.82, "b": 11.429, "c": 4.12}, "sites": [["La", "4g", 0.0687, 0.3311, 0], ["Sb", "2b", 0, 0, 0.5], ["S", "2d", 0, 0.5, 0.5], ["S", "4g", 0.1883, 0.0692, 0], ["S", "4h", 0.1502, 0.7947, 0.5]], "relaxed_in": "r²SCAN", "starting_structure": "a calculated one from the Alexandria database"}, "values": {"filled_shells": {"La 5d": {"electrons_per_atom": 1.7, "centre_eV": null, "lower_mark_eV": null, "upper_mark_eV": -2.0}, "La 4f": {"electrons_per_atom": 0.2, "centre_eV": -2.15, "lower_mark_eV": -4.0, "upper_mark_eV": -0.7}, "Sb 5s": {"electrons_per_atom": 1.7, "centre_eV": -9.0, "lower_mark_eV": -14.2, "upper_mark_eV": -1.0}, "Sb 5p": {"electrons_per_atom": 2.3, "centre_eV": null, "lower_mark_eV": null, "upper_mark_eV": -2.6}, "S 3p": {"electrons_per_atom": 4.6, "centre_eV": -2.93, "lower_mark_eV": -5.2, "upper_mark_eV": -1.2}}, "states_at_the_fermi_level_per_eV_per_atom": 0.19, "mean_states_per_eV_per_atom_in_ranges_from_the_fermi_level": {"−1.5 to 0 eV": 0.31, "−0.3 to 0 eV": 0.27, "0 to 0.3 eV": 0.17, "0 to 1.5 eV": 0.11}, "shares_at_the_fermi_level_percent": {"S 3p": 66, "Sb 5s": 21, "La 4f": 4, "La 5d": 4, "Sb 5p": 1, "the rest": 4}, "states_at_the_fermi_level_per_eV_per_atom_of_its_element": {"La 5d": 0.033, "La 4f": 0.034, "Sb 5s": 0.32, "Sb 5p": 0.015, "S 3p": 0.2}}, "ground_state": {"method": "r²SCAN", "program": "our DFT code", "energy_above_hull_meV_per_atom": 10, "magnetic_order": "none"}, "notes_on_the_results": {"notes": ["Part of La 5d lies far down, among the s bands, which pull its lower mark down to −12.5 eV, and can pull its centre too, which comes out at −4.23 eV, so neither is given as a value.", "Part of Sb 5p lies far down, among the s bands, which pull its lower mark down to −13.0 eV, and can pull its centre too, which comes out at −5.81 eV, so neither is given as a value.", "Within 1.5 eV of the Fermi level the density of states, per eV and atom and averaged over about 0.1 eV, is highest (0.61) at the lower end of that range. Within 1.5 eV of the Fermi level it is lowest (0.017) at +1.00 eV."]}, "run_times": {"this_property": ["Our DFT code, r²SCAN single point with density of states (16 atoms, 135 k-points, 864-point k-mesh for the density of states): 41 s on 16 vCPUs (AMD EPYC)."]}}